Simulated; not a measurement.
{"formula": "Mg3IrAg2In3", "space_group": "P-62m", "property": "relaxed structure and formation energy", "method": {"name": "r²SCAN", "program": "dft", "known_error": "On alloys and other crystals with few anions or none in our tests, it missed measured formation enthalpies by 0.05 eV per atom and volumes by 1.5% on average. Its competing phases and elements may have used any of our builds. Put on one zero, their energies agreed within 0.13 meV per atom in nine of ten, but about one magnetic run in fifty ended in another state."}, "notes": ["A learned potential took the relaxation's first steps, and DFT finished it. No distortion of lower symmetry was looked for, except any that an order of spins or orbitals brings, so the crystal may be unstable against one.", "The values with spin–orbit coupling rest on a further run, with no atom moved. All the others leave it out.", "The hull is built from a list of measured and predicted phases of these elements, in the same method. Most of those were relaxed by a learned potential and then loosely by DFT, which in a few left the potential's cell as it was.", "In our tests the cohesive energies of 22 transition metals missed by 0.4 eV per atom on average, and a compound carries its elements' errors in proportion.", "The states at the Fermi level are averaged over about 0.1 eV.", "The formation energy is relative to hcp Mg, fcc Ir, fcc Ag and tetragonal In.", "Our list of phases has no other structure of this formula, so none was compared."], "structure": {"cell": {"a": 7.889, "c": 3.231}, "sites": [["Mg", "3f", 0.2685, 0, 0], ["Ir", "1b", 0, 0, 0.5], ["Ag", "2c", "1/3", "2/3", 0], ["In", "3g", 0.6352, 0, 0.5]], "relaxed_in": "r²SCAN", "before_relaxation": {"source": "a calculated one from the Alexandria database", "space_group": "P-62m", "cell": {"a": 7.974, "c": 3.247}, "sites": [["Mg", "3f", 0.269, 0, 0], ["Ir", "1b", 0, 0, 0.5], ["Ag", "2c", "1/3", "2/3", 0], ["In", "3g", 0.6355, 0, 0.5]]}}, "values": {"formation_energy_eV_per_atom": -0.22, "energy_above_hull_meV_per_atom": 34, "cohesive_energy_eV_per_atom": 3.02, "band_gap_eV": 0.0, "states_at_fermi_level_per_eV_per_atom": 0.29, "unenhanced_sommerfeld_coefficient_mJ_per_K2_per_mol_of_atoms": 0.67, "density_g_per_cm3": 7.87, "volume_Å3_per_atom": 19.35, "magnetic_order": "none", "formation_energy_with_spin_orbit_eV_per_atom": -0.216, "band_gap_with_spin_orbit_eV": 0.0, "states_at_fermi_level_with_spin_orbit_per_eV_per_atom": 0.28, "dimensions_of_bonding": 3, "is_polar": false, "nearest_neighbours_Å": {"Mg–Ir": 2.66, "Ir–In": 2.88, "Mg–Ag": 2.92}, "neighbours": {"Mg": "2 Ir at 2.66 Å, 2 Ag at 2.92 Å, 6 In (4 at 3.05 and 2 at 3.31 Å) and 2 Mg at 3.23 Å", "Ir": "6 Mg at 2.66 Å and 3 In at 2.88 Å", "Ag": "3 Mg at 2.92 Å, 6 In at 2.99 Å and 2 Ag at 3.23 Å", "In": "1 Ir at 2.88 Å, 4 Ag at 2.99 Å, 6 Mg (4 at 3.05 and 2 at 3.31 Å) and 2 In at 3.23 Å"}, "shortest_distances_of_other_pairs_Å": {"Ir–Ir": 3.23}, "lowest_mixture_of_other_formulas": [{"formula": "Mg5Ag6In", "space_group": "Immm", "share_of_atoms": 0.444, "formation_energy_eV_per_atom": -0.198, "structure_is_from": "Alexandria"}, {"formula": "MgIrIn4", "space_group": "I4/mcm", "share_of_atoms": 0.333, "formation_energy_eV_per_atom": -0.254, "structure_is_from": "OQMD"}, {"formula": "Mg2IrIn", "space_group": "P6_3/mmc", "share_of_atoms": 0.148, "formation_energy_eV_per_atom": -0.379, "structure_is_from": "OQMD"}, {"formula": "MgIrIn2", "space_group": "Pnma", "share_of_atoms": 0.074, "formation_energy_eV_per_atom": -0.338, "structure_is_by_analogy": true}], "energy_above_that_mixture_meV_per_atom": 34}, "notes_on_the_results": {"notes": ["No lower state came from starting with parallel or opposed spins."]}, "run_times": {"relaxation_and_ground_state": ["The learned potential PET-MAD, first guess at the structure, which DFT may not use (9 atoms): 11 s on 4 vCPUs (Intel Xeon).", "r²SCAN single point, 9 runs (9 atoms): from 12 s (275 k-points, light settings) to 28 s (275 k-points, spin-polarised, light settings) on 4 vCPUs (AMD EPYC), summing to 2.7 min.", "r²SCAN single point, 3 runs (18 atoms, spin-polarised, light settings): from 16 s (150 k-points) to 37 s (198 k-points) on 16 vCPUs (AMD EPYC), summing to 84 s.", "r²SCAN relaxation (9 atoms, 300 k-points, 5 steps): 28 s on 4 vCPUs (AMD EPYC).", "r²SCAN relaxation (9 atoms, 735 k-points, 5 steps): 14 s on 16 vCPUs (AMD EPYC).", "r²SCAN single point with band energies (9 atoms, 300 k-points, bands at 144 k-points): 13 s on 16 vCPUs (AMD EPYC).", "r²SCAN single point with density of states (9 atoms, 144 k-points, 1,152-point k-mesh for the density of states): 25 s on 4 vCPUs (AMD EPYC).", "r²SCAN+SOC single point with density of states (9 atoms, 144 k-points, 1,152-point k-mesh for the density of states): 21 s on 16 vCPUs (AMD EPYC).", "Together these used 50 vCPU-minutes."]}}